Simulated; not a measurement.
{"formula": "LaAu2Sn3", "space_group": "C2/m", "property": "relaxed structure and formation energy", "method": {"name": "r²SCAN", "program": "our DFT code", "known_error": "On alloys and other crystals with few anions or none in our tests, it missed measured formation enthalpies by 0.05 eV per atom and volumes by 1.5% on average. Its competing phases and elements may have used any of our builds. Put on one zero, their energies agreed within 0.13 meV per atom in nine of ten, but about one magnetic run in fifty ended in another state."}, "notes": ["The values with spin–orbit coupling rest on a further run, with no atom moved. All the others leave it out. In our tests on six compounds, our DFT code and VASP differed by 0.01 eV per atom on average in the coupling's effect on the formation energy.", "The hull is built from a list of measured and predicted phases of these elements, in the same method. Most of those were relaxed by a learned potential and then loosely by DFT, which in a few left the potential's cell as it was.", "In our tests the cohesive energies of 22 transition metals missed by 0.4 eV per atom on average, and a compound carries its elements' errors in proportion.", "The states at the Fermi level are averaged over about 0.1 eV.", "A label such as Au1 counts that element's sites, in the structure's order.", "The formation energy is relative to double hcp La, fcc Au and grey Sn.", "Our list of phases has no other structure of this formula, so none was compared.", "r²SCAN puts grey tin, the reference for Sn, about 0.1 eV per atom too far below white tin, the metal (against the real difference in Mehl et al., arXiv:2010.07168). So a metal's formation energy can be about 0.1 eV too high for each Sn atom, as our fit to measured intermetallics also finds, with a wide scatter. That changes its energy above the hull only where elemental Sn is a competing phase."], "values": {"formation_energy_eV_per_atom": -0.497, "energy_above_hull_meV_per_atom": 61, "cohesive_energy_eV_per_atom": 3.92, "band_gap_eV": 0.0, "states_at_fermi_level_per_eV_per_atom": 0.3, "unenhanced_sommerfeld_coefficient_mJ_per_K2_per_mol_of_atoms": 0.71, "density_g_per_cm3": 9.73, "volume_Å3_per_atom": 25.29, "magnetic_order": "none", "formation_energy_with_spin_orbit_eV_per_atom": -0.51, "band_gap_with_spin_orbit_eV": 0.0, "states_at_fermi_level_with_spin_orbit_per_eV_per_atom": 0.31, "dimensions_of_bonding": 3, "is_polar": false, "nearest_neighbours_Å": {"Au–Sn": 2.74, "La–Sn": 3.32}, "neighbours": {"La": "8 Sn at 3.32 to 3.80 Å, 7 Au at 3.38 to 3.58 Å and 1 La at 3.91 Å", "Au1": "6 Sn at 2.74 to 3.20 Å and 3 La (2 at 3.47 and 1 at 3.58 Å)", "Au2": "4 Sn (1 at 2.74, 1 at 2.76 and 2 at 2.93 Å), 1 Au at 2.87 Å and 4 La (2 at 3.38 and 2 at 3.49 Å)", "Sn1": "4 Au (1 at 2.90, 2 at 2.93 and 1 at 3.20 Å), 4 Sn (1 at 3.13, 1 at 3.43 and 2 at 3.52 Å) and 2 La at 3.47 and 3.80 Å", "Sn2": "2 Au at 2.74 and 2.76 Å, 3 Sn (2 at 2.83 and 1 at 3.43 Å) and 3 La (2 at 3.32 and 1 at 3.70 Å)", "Sn3": "4 Au (3 at 2.74 and 1 at 2.97 Å), 3 La (1 at 3.35 and 2 at 3.40 Å) and 2 Sn at 3.52 Å"}, "lowest_mixture_of_other_formulas": [{"formula": "LaAu2Sn2", "space_group": "P2_1/m", "share_of_atoms": 0.833, "formation_energy_eV_per_atom": -0.669, "structure_is_from": "our own calculations"}, {"formula": "Sn", "share_of_atoms": 0.167}], "energy_above_that_mixture_meV_per_atom": 61}, "structure": {"cell": {"a": 16.054, "b": 4.859, "c": 9.046, "beta": 120.67}, "sites": [["La", "4i", 0.1372, 0, 0.1784], ["Au", "4i", 0.1862, 0, 0.6114], ["Au", "4i", 0.4807, 0, 0.1386], ["Sn", "4i", 0.0343, 0, 0.6959], ["Sn", "4i", 0.281, 0, 0.9637], ["Sn", "4i", 0.3506, 0, 0.5489]], "relaxed_in": "r²SCAN", "before_relaxation": {"source": "a calculated one from the Alexandria database", "space_group": "C2/m", "cell": {"a": 16.142, "b": 4.905, "c": 9.078, "beta": 120.57}, "sites": [["La", "4i", 0.1368, 0, 0.1788], ["Au", "4i", 0.1883, 0, 0.6138], ["Au", "4i", 0.4825, 0, 0.1398], ["Sn", "4i", 0.0358, 0, 0.6991], ["Sn", "4i", 0.2832, 0, 0.9677], ["Sn", "4i", 0.3501, 0, 0.5449]]}}, "notes_on_the_results": {"notes": ["DFT reaches this structure both by itself and after a learned potential has taken the relaxation's first steps. No distortion of lower symmetry was looked for, except any that an order of spins or orbitals brings, so the crystal may be unstable against one.", "No lower state came from starting with parallel or opposed spins."]}, "run_times": {"relaxation_and_ground_state": ["The learned potential PET-MAD, first guess at the structure, which DFT may not use (12 atoms): 14 s on 4 vCPUs (AMD EPYC).", "Our DFT code, r²SCAN single point, 4 runs (12 atoms): from 18 s (135 k-points, light settings) to 21 s (36 k-points, spin-polarised) on 4 vCPUs (AMD EPYC), summing to 77 s.", "Our DFT code, r²SCAN single point, 10 runs: from 9 s (12 atoms, 160 k-points, light settings) to 53 s (24 atoms, 72 k-points, spin-polarised, light settings) on 16 vCPUs (AMD EPYC), summing to 4.1 min.", "Our DFT code, r²SCAN relaxation, 2 runs (12 atoms): 12 s (48 k-points, 6 steps) and 25 s (135 k-points, 7 steps) on 16 vCPUs (AMD EPYC).", "Our DFT code, r²SCAN single point with band energies (12 atoms, 189 k-points, bands at 232 k-points): 29 s on 16 vCPUs (AMD EPYC).", "Our DFT code, r²SCAN single point with density of states (12 atoms, 72 k-points, 576-point k-mesh for the density of states): 24 s on 16 vCPUs (Intel Xeon).", "Our DFT code, r²SCAN+SOC single point with density of states (12 atoms, 72 k-points, 576-point k-mesh for the density of states): 67 s on 16 vCPUs (Intel Xeon).", "Together these used 1.9 vCPU-hours."]}}